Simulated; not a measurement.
{"formula": "FeGeAsO", "space_group": "Pmc2_1", "property": "Bader charges", "method": {"name": "r²SCAN, with Bader's analysis of the density", "program": "our DFT code", "known_error": "In our tests on over 100 crystals, our DFT code's and VASP's mean charges of an element differed by 0.01 e in the median, and by about 0.3 e at most, in perchlorates, where our DFT code's match a calculation with all the electrons."}, "notes": ["A Bader charge is not an oxidation state: in a salt it's usually smaller, and in an alloy it also counts how the atoms share the space.", "Our own script averages the atoms' charges, and gives any maximum of the density on a bond between two like atoms of a non-metal or metalloid to those atoms.", "Electrons between the atoms, as in an electride, count as an atom's unless the density has a maximum there.", "The remaining notes are on the crystal's structure and ground state.", "r²SCAN can give a metal moments that are too large, or that the real one lacks, and can choose the wrong order."], "caution": "The crystal's structure or ground state is in some doubt; see the notes after the results.", "values": {"mean_charges_e": {"Fe": 1.21, "Ge": 0.68, "As": -0.65, "O": -1.25}, "mean_basin_volumes_Å3": {"Fe": 12.6, "Ge": 19.7, "As": 25.3, "O": 13.9}}, "structure": {"cell": {"a": 3.542, "b": 5.68, "c": 7.104}, "sites": [["Fe", "2a", 0, 0.243, 0], ["Ge", "2b", 0.5, 0.2198, 0.4565], ["As", "2a", 0, 0.3756, 0.6688], ["O", "2b", 0.5, 0.1131, 0.0158]], "relaxed_in": "r²SCAN", "starting_structure": "a calculated one from the Open Quantum Materials Database"}, "ground_state": {"method": "r²SCAN", "program": "our DFT code", "energy_above_hull_meV_per_atom": 336, "magnetic_order": "antiferromagnetic"}, "notes_on_the_results": {"notes": ["The remaining notes are on the crystal's structure and ground state.", "Started from a learned potential's guess instead, DFT relaxes the crystal into another form, with space group Pmma and 16.57 Å³ per atom, which is 34 meV per atom lower, and which the energy above the hull doesn't count.", "The ground state's bands, in r²SCAN, touch or overlap only slightly, and that functional can close a real gap."]}, "run_times": {"this_property": ["Our DFT code, r²SCAN single point with Bader charges (16 atoms, 300 k-points, spin-polarised): 58 s on 16 vCPUs (AMD EPYC)."]}}